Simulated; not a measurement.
{"formula": "MgO", "crystal": "MgO", "space_group": "Fm-3m", "property": "how much a point defect lowers the lattice thermal conductivity", "of": {"defect": "Fe on Mg's site", "site": "4a (0, 0, 0)", "charge": 0, "unpaired_electrons": 4, "masses_amu": {"Fe": 55.8, "Mg": 24.3}, "1e20_per_cm3_as_percent_of_the_atoms": 0.092}, "method": {"programs": "VASP 6.6.1, with our own scripts for the relaxations and force constants", "steps": ["The defect's spin and starting structure were taken from a separate search of ours in VASP, among several structures. By that search's energies in r²SCAN, set against HSE06's band edges, this is its stable charge for Fermi levels from 3.25 to 5.99 eV above the valence-band top, in a gap of 6.54 eV.", "The aim was to relax it in r²SCAN in supercells of 64 and 216 sites, and in HSE06 and PBEsol in 64, and to take its force constants from moving the nearby atoms by ±0.02 Å, for its scattering of phonons. The runs have a cutoff of 420 eV and one k-point, away from Γ, but for r²SCAN's relaxation in the small supercell, which has 4 symmetric ones."], "sites_in_the_supercells": {"small": 64, "large": 216}}, "no_result": "The electrons didn't reach self-consistency in r²SCAN by any of the solvers that were tried.", "structure": {"host": {"cell_in_Å": {"r²SCAN": {"a": 4.193}, "HSE06": {"a": 4.197}, "PBEsol": {"a": 4.208}}, "sites_in_r²SCAN": [["Mg", "4a", 0.0, 0.0, 0.0], ["O", "4b", 0.5, 0.5, 0.5]], "starting_structure": "a measured one from the Crystallography Open Database"}}, "run_times": ["a relaxation in VASP, with no result: 3,051 s on 32 vCPUs (AMD EPYC)."]}